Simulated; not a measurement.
{"formula": "Ca4Al6O13", "space_group": "I-43m", "property": "surface energy and band edges", "of": {"face": "(1 1 0)", "terminations": ["Ca2O3, with 2 Al at 1.55 Å beneath it as cut", "2 Al, with 3 O at 0.15 Å beneath it as cut"]}, "method": {"name": "r²SCAN on a slab", "program": "dft"}, "notes": ["The cut breaks 5.5 Ca–O (2.26 to 2.34 Å) and 3.7 Al–O (1.75 Å) bonds per nm², for the two new faces together.", "The slab's two sides differ, so its energy and stress are their means, and any pair of numbers is in the order of the terminations.", "The slab is bare and stoichiometric. A learned potential (PET-OMat) chose its cut.", "The remaining notes are on the crystal's structure and ground state.", "The gap in r²SCAN is typically 20 to 30% too narrow, by our tests."], "caution": "Some of these results are doubtful; see the notes after them.", "structure": {"cell": {"a": 8.794}, "sites": [["Ca", "8c", 0.1538, 0.1538, 0.1538], ["Al", "12d", 0.25, 0.5, 0], ["O", "2a", 0, 0, 0], ["O", "24g", 0.1396, 0.1396, 0.41]], "relaxed_in": "r²SCAN", "starting_structure": "a calculated one from the Materials Project", "slab": {"atoms": 69, "thickness_A": 18.7, "surface_cell": {"a": 7.62, "b": 7.62, "gamma": 109.5}}}, "values": {"mean_surface_energy_J_per_m2": null, "ionisation_energy_eV": null, "electron_affinity_eV": null}, "ground_state": {"method": "r²SCAN", "program": "dft", "energy_above_hull_meV_per_atom": 38, "magnetic_order": "none"}, "notes_on_the_results": {"notes": ["As cut, the slab has an electric field inside, from a polar cut or from charge that passes between its sides, and it wasn't relaxed. Another termination of this face needn't have one. Such a field tilts a slab's levels, and makes its energy depend on its thickness. So its figures are unreliable, and none is given as a value.", "The remaining notes are on the crystal's structure and ground state.", "Learned potentials relaxed some other structures of this formula and put them higher, and DFT didn't calculate them, so one may still be lower."], "on_the_method": {"known_error": "None applies, since it gives no value."}}, "run_times": {"this_property": ["The learned potential PET-OMat, first guess at the structure, which DFT may not use (23 atoms): 9 s on 4 vCPUs (AMD EPYC).", "The learned potential PET-OMat, screening and relaxations of candidate slabs, 6 runs: from 1.8 min (at most 128 atoms, 1 face) to 5.8 min (at most 128 atoms, 7 faces) on 16 vCPUs (AMD EPYC), summing to 22 min.", "r²SCAN single point, 19 runs: from 13 s (23 atoms, 66 k-points) to 35 min (184 atoms, 6 k-points, cell with vacuum) on 16 vCPUs, summing to 1.8 h.", "r²SCAN single point (184 atoms, 24 k-points, cell with vacuum): 56 min on 32 vCPUs (Intel Xeon).", "r²SCAN single point, 4 runs (23 atoms): from 7 s (54 k-points) to 19 s (42 k-points) on 4 vCPUs, summing to 51 s.", "r²SCAN relaxation in a fixed cell, 2 runs (4 k-points, cell with vacuum): 6.9 min (69 atoms, 22 steps) and 10 min (115 atoms, 9 steps) on 16 vCPUs.", "r²SCAN single point with band energies (115 atoms, 9 k-points, bands at 16 k-points, cell with vacuum): 14 min on 16 vCPUs (Intel Xeon).", "r²SCAN single point with band energies (23 atoms, 3×3×3 k-mesh, bands at 1 k-point): 7 s on 4 vCPUs (AMD EPYC).", "HSE06 single point with band energies (23 atoms, 3×3×3 k-mesh, bands at 1 k-point): 33 s on 16 vCPUs (AMD EPYC).", "Together these used 73 vCPU-hours.", "These runs were for 7 cuts of its faces together."]}}